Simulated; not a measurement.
{"formula": "CsUO3F", "space_group": "P2_1/m", "property": "refractive index and optical absorption", "method": {"name": "r²SCAN by independent particles, moved to HSE06's gap, without excitons, local fields, phonons or spin–orbit coupling", "program": "dft", "known_error": "In our tests on 54 crystals with direct gaps over 1.2 eV, it missed the refractive index measured below the gap by 3% on average, while Abbe numbers were about a quarter too high, and absorption near the edge was often only half the measured."}, "notes": ["The onsets share the error of HSE06's gap.", "The remaining notes are on the crystal's structure and ground state.", "Where empty 5f levels set the gap, that in r²SCAN can be far narrower than a hybrid functional's, and we haven't tested it against measurement.", "With spin–orbit coupling a gap in r²SCAN is usually too narrow, so it needn't be nearer the real one than the gap without."], "caution": "Some of these results are doubtful; see the notes after them.", "structure": {"cell": {"a": 7.639, "b": 3.921, "c": 8.208, "beta": 111.18}, "sites": [["Cs", "2e", 0.194, 0.25, 0.2834], ["U", "2e", 0.338, 0.25, 0.8064], ["O", "2e", 0.1456, 0.25, 0.8909], ["O", "2e", 0.4911, 0.25, 0.6788], ["O", "2e", 0.5309, 0.25, 0.0945], ["F", "2e", 0.829, 0.25, 0.3706]], "relaxed_in": "r²SCAN", "starting_structure": "a calculated one, made by putting other elements into a structure from the Materials Project or the Crystallography Open Database and relaxing it with the learned potential PET-OMat"}, "values": {"refractive_index_at_long_wavelengths": 1.83, "electronic_permittivity": 3.34, "refractive_index_at_589_nm": 1.88, "refractive_index_at_589_nm_by_polarisation": {"at 51° from c": 1.8, "at 30° from a": 1.91, "along b": 1.91}, "birefringence_at_long_wavelengths": 0.125, "birefringence_at_589_nm": 0.113, "abbe_number": 23, "onset_of_direct_absorption_at_1_per_μm_eV": 4.07, "onset_above_band_gap_eV": 0.07, "onset_of_direct_absorption_at_10_per_μm_eV": 4.25, "direct_absorption_at_589_nm_per_μm": 0, "efficiency_of_an_ideal_solar_cell_0.5_μm_thick_by_direct_absorption_percent": 0.0}, "ground_state": {"method": "r²SCAN", "program": "dft", "energy_above_hull_meV_per_atom": 26, "magnetic_order": "none"}, "notes_on_the_results": {"notes": ["Every transition is moved up by 1.66 eV, which makes the least direct gap 4.07 eV, as in HSE06. The band gap in HSE06 is 4.00 eV, and without phonons nothing is absorbed between the two.", "The transition across r²SCAN's least direct gap, at Γ, is weak: its Kane energy 2|p|²/m is 0.13 eV, as a mean over polarisations. No transition at that point up to 3.0 eV higher has a mean Kane energy of 1 eV.", "Some polarisation reaches 1 per μm at 4.07 eV, and at 4.35 eV all of them do, a spread of 0.28 eV. The first polarisation lies along b and the last at 16° from a, 90° apart.", "Up to 11 eV, the mean ε₂, smoothed by 0.1 eV, has 5 peaks, of which the lowest in energy and the most prominent are 2.8 at 4.4 eV, 2.6 at 4.7 eV, 2.5 at 8.5 eV and 4.0 at 10.7 eV.", "With an empty 5f shell, the real absorption can begin far under HSE06's gap. UO₃'s begins about 1 eV under it (Wei et al., Chem. Sci. 16, 6744, 2025), and uranyl salts absorb from 2.5 eV (Skrodzki et al., Sci. Rep. 8, 11629, 2018), though our HSE06 gives UO₂F₂ a gap of 5.0 eV. If p, d or f levels of uranium form a band edge, spin–orbit coupling mixes them, which can brighten a weak or forbidden transition, though not one that parity forbids, and can shrink the spread between polarisations. r²SCAN misplaces the f levels of uranium, so the transitions from or to them are unreliable.", "Spin–orbit coupling, which is left out, narrows the least direct gap by 0.47 eV, and may move the onsets by as much.", "A uranyl group also absorbs light from about 2.5 eV (Skrodzki et al., 2018, Sci. Rep. 8, 11629), by an excitation within the group, which a band gap leaves out."]}, "run_times": {"this_property": ["HSE06 single point with band energies (12 atoms, 48 k-points, bands at 6 k-points): 1.7 min on 16 vCPUs (Intel Xeon Platinum 8488C).", "r²SCAN single point with independent-particle optics (12 atoms, 80 k-points, 118 bands, k·p interpolation between the k-points): 87 s on 4 vCPUs (Intel Xeon).", "r²SCAN single point with independent-particle optics (12 atoms, 80 k-points, 1 k-point for the optics, 44 empty bands): 36 s on 4 vCPUs (Intel Xeon).", "Together these used 35 vCPU-minutes."]}}